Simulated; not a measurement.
{"formula": "Nd3Tl5", "space_group": "Cmcm", "property": "plasma frequency and Fermi velocity", "method": {"name": "r²SCAN", "program": "Our DFT code and BoltzTraP2 26.3.1", "known_error": "In our tests on 28 metals, its plasma frequencies missed the measured ones by 13% in the median and were mostly too high, most of all in the magnets Fe and FeSn, at 1.7 and 2.6 times the measured."}, "notes": ["BoltzTraP2 interpolated the bands from 3985 irreducible k-points. The sums over the Fermi surface are at 300 K, without spin–orbit coupling. The plasma frequency is Drude's, unscreened. All electrons are taken to have one mean free path λ, which isn't calculated. Correlations that make electrons heavier are left out.", "The remaining notes are on the crystal's structure and ground state.", "Nd is calculated as trivalent, with its 4f electrons held in the core, so their moment and levels are left out. Its PAW file is pslibrary's, regenerated with an added f projector that was set by agreement with VASP.", "The ground state's values with spin–orbit coupling are our DFT code's without it, plus the changes that VASP finds in r²SCAN, since our DFT code can't add it with our PAW files that hold 4f electrons in the core."], "structure": {"cell": {"a": 10.274, "b": 8.334, "c": 10.644}, "sites": [["Nd", "4c", 0, 0.1266, 0.25], ["Nd", "8e", 0.2969, 0, 0], ["Tl", "4c", 0, 0.5098, 0.25], ["Tl", "8f", 0, 0.1928, 0.5433], ["Tl", "8g", 0.2161, 0.793, 0.25]], "relaxed_in": "r²SCAN", "starting_structure": "a calculated one from the Materials Project"}, "values": {"plasma_frequency_eV": 2.71, "rms_fermi_velocity_1e5_m_per_s": 3.9, "resistivity_times_mean_free_path_1e-16_ohm_m2": 28.1, "lowest_plasma_frequency_eV": 2.45, "highest_plasma_frequency_eV": 2.86, "resistivity_times_mean_free_path_along_best_axis_1e-16_ohm_m2": 26.0, "resistivity_times_mean_free_path_along_worst_axis_1e-16_ohm_m2": 33.1}, "ground_state": {"method": "r²SCAN", "program": "our DFT code", "energy_above_hull_meV_per_atom": 0, "magnetic_order_without_4f_moments": "none"}, "notes_on_the_results": {"notes": ["The plasma frequency is 2.86 eV along c, 2.80 along a and 2.45 along b, with a root mean square of 2.71. On their own k-mesh, these sums have 0.52 states per eV and atom at the Fermi level.", "The resistivity times λ is 26.0 × 10⁻¹⁶ Ω m² along c, 26.4 along a and 33.1 along b, with a harmonic mean of 28.1."]}, "run_times": {"this_property": ["Our DFT code, r²SCAN single point with band energies, 13 runs (16 atoms, 108 k-points): from 12 s (bands at 42 k-points) to 2.4 min (bands at 1,329 k-points) on 16 vCPUs, summing to 15 min.", "BoltzTraP2, band interpolation and Boltzmann transport, 5 runs (16 atoms, 9 bands): from 3 s (42 irreducible k-points) to 12 s (1,458 irreducible k-points) on 4 vCPUs (AMD EPYC), summing to 24 s.", "BoltzTraP2, band interpolation and Boltzmann transport (16 atoms, 9 bands, 3,985 irreducible k-points): 1.8 min on 32 vCPUs (AMD EPYC).", "Together these used 5.0 vCPU-hours."]}}